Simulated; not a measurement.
{"formula": "PdSiSe3", "space_group": "C2/m", "property": "effective masses", "method": {"name": "r²SCAN+rVV10 without spin–orbit coupling or phonons, as the bare bands' conductivity masses, averaged over each edge's carriers at 300 K", "program": "The DFT code and BoltzTraP2 26.3.1", "known_error": "In our tests against HSE06 with spin–orbit coupling, r²SCAN's mean masses were 8% off for the electrons of 12 semiconductors and 13% off for the holes of nine, which were mostly too light."}, "notes": ["A carrier's mass is the harmonic mean over directions.", "The distance to the next band is the least at one k-point, among the states within 0.1 eV of the edge.", "Coordinates of k are in the reciprocal axes of the conventional cell.", "The remaining notes are on the crystal's structure and ground state.", "The gap in r²SCAN+rVV10 is typically 20 to 30% too narrow, by our tests."], "caution": "The crystal's structure or ground state is in some doubt; see the notes after the results.", "structure": {"cell": {"a": 14.611, "b": 3.579, "c": 9.483, "beta": 105.62}, "sites": [["Pd", "4i", 0.1099, 0, 0.4717], ["Si", "4i", 0.4145, 0, 0.1965], ["Se", "4i", 0.1286, 0, 0.9604], ["Se", "4i", 0.321, 0, 0.3548], ["Se", "4i", 0.4242, 0, 0.7116]], "relaxed_in": "r²SCAN+rVV10", "starting_structure": "a calculated one from the Alexandria database"}, "values": {"electron_mass_mₑ": 0.44, "electron_masses_by_direction_mₑ": {"along b": 0.32, "at 5° from the normal to the ab plane": 0.33, "at 5° from a": 1.5}, "electron_density_of_states_mass_mₑ": 0.78, "effective_density_of_conduction_states_at_300_K_per_cm3": 1.7e+19, "conduction_bottom_at": "near k = (0.04, 0.23, 0.48)", "distance_to_the_next_conduction_band_eV": 0.28, "hole_mass_mₑ": 1.3, "hole_masses_by_direction_mₑ": {"at 9° from the normal to the ab plane": 0.94, "at 9° from a": 1.5, "along b": 2.0}, "hole_density_of_states_mass_mₑ": 1.9, "effective_density_of_valence_states_at_300_K_per_cm3": 6.5e+19, "valence_top_at": "near k = (0.16, 0, 0.44)", "distance_to_the_next_valence_band_eV": 0.09}, "ground_state": {"method": "r²SCAN+rVV10", "program": "dft", "energy_above_hull_meV_per_atom": 0, "magnetic_order": "none"}, "notes_on_the_results": {"notes": ["The remaining notes are on the crystal's structure and ground state.", "The crystal's relaxation moved far from the starting structure."]}, "run_times": {"this_property": ["r²SCAN+rVV10 single point with band energies, 5 runs (10 atoms, 60 k-points): from 11 s (bands at 69 k-points) to 28 s (bands at 249 k-points) on 16 vCPUs (AMD EPYC), summing to 84 s.", "r²SCAN+rVV10 single point with band energies (10 atoms, 60 k-points, bands at 2 k-points): 15 s on 4 vCPUs (AMD EPYC).", "BoltzTraP2, band interpolation and Boltzmann transport (10 atoms, 6 bands, 559 irreducible k-points): 7 s on 4 vCPUs (AMD EPYC).", "Together these used 24 vCPU-minutes."]}}